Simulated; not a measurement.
{"formula": "Ca2Mg12Au7", "space_group": "P-6", "property": "orbital make-up of the electronic states", "method": {"name": "r²SCAN, with Löwdin's projections of the states", "program": "our DFT code", "known_error": "In our tests on 61 crystals, our DFT code and VASP agreed within 0.05 eV on a centre and 1 point on a share nine times in ten, but another choice of orbitals often changes a share by 10 to 60% of itself, and typically moves a centre by 0.1 eV, or by 0.3 for an early metal's d and 0.7 for a metal's p."}, "notes": ["Our DFT code projects the states on free atoms' orbitals, made orthogonal by Löwdin's method, and our own script averages over energy, so counts and shares are approximate.", "A shell's centre is the mean energy of the middle 80% of its filled states, over all its element's atoms, and its marks are the means around their 10% and 90% points. Its count includes its share of the bonds, so a formally empty shell has one too.", "Energies are from the Fermi level, and states are counted down to −12 eV. A shell may have gaps between its marks, so its centre is a mean and needn't be a level. Weight in a distant band can pull a mark far out, and the centre too.", "Densities of states are of both spins, and are converged to about 5%, except beside narrow peaks and in dips. Those at the Fermi level are averaged over about 0.1 eV, so beside a steep edge they take in its tail.", "The empty d shell of Ca is projected on for the shares, and not for the counts.", "The d shell of Ca is wide enough to take in part of the neighbours' states, so its weight at the Fermi level can be too high.", "These states are calculated without spin–orbit coupling, which would split Au 5d."], "caution": "Some of these results are doubtful; see the notes after them.", "values": {"filled_shells": {"Au 5d": {"electrons_per_atom": 9.8, "centre_eV": -5.14, "lower_mark_eV": -5.6, "upper_mark_eV": -4.7}}, "states_at_the_fermi_level_per_eV_per_atom": 0.4, "mean_states_per_eV_per_atom_in_ranges_from_the_fermi_level": {"−1.5 to 0 eV": 0.33, "−0.3 to 0 eV": 0.35, "0 to 0.3 eV": 0.42, "0 to 1.5 eV": 0.39}, "shares_at_the_fermi_level_percent": {"Ca 3d": 14, "Au 5d": 3, "the rest": 83}, "states_at_the_fermi_level_per_eV_per_atom_of_its_element": {"Ca 3d": 0.59, "Au 5d": 0.04}}, "structure": {"cell": {"a": 11.056, "c": 4.157}, "sites": [["Ca", "1a", 0, 0, 0], ["Ca", "1d", "1/3", "2/3", 0.5], ["Mg", "3j", 0.1004, 0.3867, 0], ["Mg", "3j", 0.3887, 0.2151, 0], ["Mg", "3k", 0.053, 0.7659, 0.5], ["Mg", "3k", 0.5385, 0.1113, 0.5], ["Au", "1e", "2/3", "1/3", 0], ["Au", "3j", 0.0806, 0.6197, 0], ["Au", "3k", 0.2488, 0.0431, 0.5]], "relaxed_in": "r²SCAN", "starting_structure": "a calculated one from the Alexandria database"}, "ground_state": {"method": "r²SCAN", "program": "our DFT code", "energy_above_hull_meV_per_atom": 0, "magnetic_order": "none"}, "notes_on_the_results": {"notes": ["Within 1.5 eV of the Fermi level the density of states, per eV and atom and averaged over about 0.1 eV, is highest (0.43) at +1.25 eV. Within 1.5 eV of the Fermi level it is lowest (0.24) at −1.25 eV.", "The rest of the states lies in shells that aren't named, such as most elements' outer s, or in no orbital, as between the atoms. At the Fermi level it is so large that the named shells are a poor description. Most metals' empty p shells aren't projected on, so their neighbours' counts and shares take in part of that weight."]}, "run_times": {"this_property": ["Our DFT code, r²SCAN single point with density of states, 2 runs (21 atoms, 144 k-points, 784-point k-mesh for the density of states): 2.6 min each on 16 vCPUs (Intel Xeon).", "Of these, the runs added for the analysis of the shells (methods run: r²SCAN) used 42 vCPU-minutes.", "Of these, the runs added for the analysis of the Fermi level (methods run: r²SCAN) used 42 vCPU-minutes.", "A calculation may also rest on runs that weren't added for it."]}}